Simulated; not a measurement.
{"formula": "VCrMnRu", "space_group": "F-43m", "property": "magnetic moments under pressure", "method": {"name": "r²SCAN, from cells of slightly less and more volume with the shape and atoms relaxed, at 0 K", "program": "dft", "known_error": "In our tests of r²SCAN on three strongly magnetic metals, the net moment's fall with pressure was within 12% of the measured one in two of them, but three times too small in YFe₂, and in 29 crystals whose d ln m/d ln V was 1 or more, another meta-GGA found no magnetic order in half, and typically differed by a factor of two in the rest."}, "notes": ["r²SCAN can give V, Cr or Mn moments that are too large, or that the real metal lacks, and may then make it far too soft. In one test, on ten metals in which a third or more of the atoms were of those elements and had at least 1 μB, three bulk moduli were 24 to 43% below the measured ones, and the rest within 18%.", "The remaining notes are on the crystal's structure and ground state.", "r²SCAN puts the magnetic metals Cr, Fe and Co too low in energy beside many of their compounds, so one that has been made can seem unstable, most of all where that element is among its competing phases.", "r²SCAN can give a metal moments that are too large, or that the real one lacks, and can choose the wrong order."], "values": {"log_moment_slope_with_log_volume": 1.3, "hydrostatic_bulk_modulus_GPa": 164}, "structure": {"cell": {"a": 5.996}, "sites": [["V", "4a", 0, 0, 0], ["Cr", "4c", 0.25, 0.25, 0.25], ["Mn", "4b", 0.5, 0.5, 0.5], ["Ru", "4d", 0.75, 0.75, 0.75]], "relaxed_in": "r²SCAN", "starting_structure": "a calculated one from the Alexandria database"}, "ground_state": {"method": "r²SCAN", "program": "dft", "energy_above_hull_meV_per_atom": 10, "magnetic_order": "ferrimagnetic"}, "notes_on_the_results": {"notes": ["With 2% less and more volume (steps of 0.02 in ln V), and the shape and atoms relaxed, in the same magnetic order, the pressure changes by +3.42 and −3.12 GPa, which is a bulk modulus of 164 GPa.", "The integral of the spin density's size, which is 2.07 μB per atom, changes by −2.63% when squeezed and by +2.57% when stretched, so d ln m/d ln V is 1.30. The net moment changes by −0.008 and +0.007 μB per formula unit."]}, "run_times": {"this_property": ["r²SCAN relaxation in a fixed cell, 3 runs (4 atoms, 16×16×16 k-mesh, spin-polarised, 1 step): 5 to 16 s each on 16 vCPUs, summing to 32 s."]}}